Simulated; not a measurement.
{"formula": "LaNi5", "space_group": "P6/mmm", "property": "relaxed structure and ground state", "method": {"name": "PBEsol", "program": "dft", "in_general": "The crystal is relaxed with density functional theory in a plane-wave PAW code, using PBEsol, a GGA functional, with spin. DFT starts from a learned potential's guess (PET-MAD or PET-OMat) where that lies near the starting structure, and from the starting structure too where the guess goes far. A few collinear magnetic orders are tried wherever a moment survives, and the relaxation keeps the starting symmetry unless such an order lowers it. All this is at 0 K, for perfectly ordered crystals, without zero-point energy, spin–orbit coupling, a Hubbard U or long-range dispersion forces."}, "structure": {"cell": {"a": 4.916, "c": 3.92}, "sites": [["La", "1a", 0, 0, 0], ["Ni", "2c", "1/3", "2/3", 0], ["Ni", "3g", 0.5, 0, 0.5]], "relaxed_in": "PBEsol", "starting_structure": "a measured one from the Crystallography Open Database", "before_relaxation": {"space_group": "P6/mmm", "cell": {"a": 5.013, "c": 3.987}, "sites": [["La", "1a", 0, 0, 0], ["Ni", "2c", "1/3", "2/3", 0], ["Ni", "3g", 0.5, 0, 0.5]]}}, "values": {"volume_Å3_per_atom": 13.67, "density_g_per_cm3": 8.75, "formation_energy_eV_per_atom": -0.264, "band_gap_eV": 0.0, "magnetic_order": "ferromagnetic", "net_spin_moment_μB_per_formula_unit": 1.29, "largest_atomic_spin_moment_μB": 0.33}, "measured": ["Measured at an unlisted temperature: a = 5.013 Å and c = 3.987 Å (Kisi et al., Journal of Alloys and Compounds, 1992; COD 1000025). The relaxed volume is 5.5% smaller."], "notes_on_the_results": {"notes": ["Relaxed LaNi₅: space group P6/mmm, 6 atoms in the primitive cell, 13.67 Å³ per atom, 8.75 g/cm³", "Neighbours: La has 18 Ni (6 at 2.84 and 12 at 3.14 Å) and 2 La at 3.92 Å. Ni1 has 9 Ni (6 at 2.42 and 3 at 2.84 Å) and 3 La at 2.84 Å. Ni2 has 8 Ni (4 at 2.42 and 4 at 2.46 Å) and 4 La at 3.14 Å [icosahedron].", "Formation energy: −0.264 eV per atom, from double hcp La (space group P6_3/mmc) and ferromagnetic fcc Ni (space group Fm-3m).", "Magnetism: undecided, since the lowest states are too close to rank with confidence. One has no moments, and the results here are for another, which is ferromagnetic, with a net moment of 1.29 μB per formula unit (μ₀M = 0.183 T). The moments within atomic spheres, whose radii are about 0.4 of each atom's shortest bond and so grow with it, are La −0.04, Ni1 0.25, Ni2 0.33 μB. DFT often gives a metal weak moments that the real one lacks, so these may not be real.", "This is the lowest state found from ten collinear starts. On the structure relaxed from parallel spins, rougher runs with fewer k-points give the states these energies in meV per Ni: parallel, 0; no moments, +5.0. With each relaxed and with the full k-points, the best other state lies 3.5 meV per Ni higher.", "Band gap (PBEsol): none, so it is a metal. The density of states at the Fermi level, averaged over about 0.1 eV, is 0.92 per eV per atom. Its spin polarisation is 25%, in favour of the minority spin."]}, "run_times": {"this_calculation": ["PBEsol single point, 11 runs: from 5 s (6 atoms, 150 k-points, spin-polarised) to 20 s (12 atoms, 245 k-points, spin-polarised, light settings) on 4 vCPUs, summing to 1.8 min.", "PBEsol relaxation, 2 runs (6 atoms, 640 k-points, 6 steps): 12 s and 24 s (spin-polarised) on 4 vCPUs.", "PBEsol single point, 3 runs (6 atoms, 441 k-points, spin-polarised, light settings): 29 to 61 s each on 4 vCPUs, summing to 2.1 min.", "PBEsol single point, 2 runs (6 atoms, 441 k-points, spin-polarised, light settings): 24 to 33 s each on 16 vCPUs (Intel Xeon).", "PBEsol single point with band energies (6 atoms, 1,300 k-points, bands at 234 k-points, spin-polarised): 22 s on 4 vCPUs (AMD EPYC).", "Together these used 35 vCPU-minutes."]}}